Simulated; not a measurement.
{"formula": "BaYAgF6", "space_group": "P-31c", "property": "relaxed structure and formation energy", "method": {"name": "r²SCAN", "program": "dft", "known_error": "On oxides and halides in our tests, it missed measured formation enthalpies by 0.07 eV per atom and volumes by 1% on average. Its competing phases and elements may have used one too. Put on one zero, their energies agreed within 0.13 meV per atom in nine of ten, but about one magnetic run in fifty ended in another state."}, "notes": ["A learned potential took the relaxation's first steps, and DFT finished it. No distortion of lower symmetry was looked for, except any that an order of spins or orbitals brings, so the crystal may be unstable against one.", "The hull is built from a list of measured and predicted phases of these elements, in the same method. Most of those were relaxed by a learned potential and then loosely by DFT, which in a few left the potential's cell as it was.", "In our tests the cohesive energies of 22 transition metals missed by 0.4 eV per atom on average, and a compound carries its elements' errors in proportion.", "Our list of phases has no other structure of this formula, so none was compared.", "r²SCAN puts Cu's and Ag's filled d levels too high, so such a compound's gap is typically 1 to 2 eV too narrow, and can close."], "structure": {"cell": {"a": 6.034, "c": 11.057}, "sites": [["Ag", "2c", "1/3", "2/3", 0.25], ["Ba", "2b", 0, 0, 0], ["Y", "2d", "2/3", "1/3", 0.25], ["F", "12i", 0.0359, 0.3664, 0.6393]], "relaxed_in": "r²SCAN", "before_relaxation": {"source": "a calculated one from the Alexandria database", "space_group": "P-31c", "cell": {"a": 6.131, "c": 11.163}, "sites": [["Ag", "2c", "1/3", "2/3", 0.25], ["Ba", "2b", 0, 0, 0], ["Y", "2d", "2/3", "1/3", 0.25], ["F", "12i", 0.0385, 0.367, 0.639]]}}, "values": {"formation_energy_eV_per_atom": -3.544, "energy_above_hull_meV_per_atom": 131, "cohesive_energy_eV_per_atom": 5.13, "band_gap_eV": 3.65, "gap_is_direct": true, "least_direct_gap_eV": 3.65, "density_g_per_cm3": 4.27, "volume_Å3_per_atom": 19.37, "magnetic_order": "none", "dimensions_of_bonding": 3, "is_polar": false, "nearest_neighbours_Å": {"Y–F": 2.18, "Ag–F": 2.46, "Ba–F": 2.61}, "neighbours": {"Ag": "6 F at 2.46 Å [AgF₆ octahedron, angles 77 to 97°]", "Ba": "6 F at 2.61 Å [BaF₆ octahedron]", "Y": "6 F at 2.18 Å [YF₆ octahedron]", "F": "1 Y at 2.18 Å, 1 Ag at 2.46 Å and 1 Ba at 2.61 Å"}, "shortest_distances_of_other_pairs_Å": {"Ag–Y": 3.48}, "lowest_mixture_of_other_formulas": [{"formula": "Ba4Y3F17", "space_group": "P1", "share_of_atoms": 0.533, "formation_energy_eV_per_atom": -4.376, "structure_is_from": "the Materials Project"}, {"formula": "BaY2F8", "space_group": "C2/m", "share_of_atoms": 0.244, "formation_energy_eV_per_atom": -4.432, "structure_is_from": "the Materials Project"}, {"formula": "AgF", "space_group": "P6_3/mmc", "share_of_atoms": 0.222, "formation_energy_eV_per_atom": -1.159, "structure_is_from": "our own calculations"}], "energy_above_that_mixture_meV_per_atom": 131}, "notes_on_the_results": {"notes": ["Through its 6 F, Ag shares edges with 3 Y, and corners with 6 Ba. Through its 6 F, Ba shares corners with 6 Ag and 6 Y. Through its 6 F, Y shares edges with 3 Ag, and corners with 6 Ba.", "The formation energy is relative to fcc Ag, bcc Ba, hcp Y (ferromagnetic in r²SCAN, unlike the real metal; the moments lower that metal by about 40 meV per Y atom) and F₂ molecules.", "The AgF in the mixture lies 20 meV per atom below a measured form, which is in space group Fm-3m (COD 9008598).", "No moments survive from a start with parallel spins.", "The band gap is direct, at Γ."]}, "run_times": {"relaxation_and_ground_state": ["The learned potential PET-MAD, first guess at the structure, which DFT may not use (18 atoms): 15 s on 4 vCPUs (AMD EPYC).", "r²SCAN single point, 2 runs (18 atoms): 18 s (144 k-points) and 19 s (32 k-points, spin-polarised) on 4 vCPUs (AMD EPYC).", "r²SCAN relaxation (18 atoms, 32 k-points, 6 steps): 26 s on 4 vCPUs (AMD EPYC).", "r²SCAN single point with band energies (18 atoms, 32 k-points, bands at 38 k-points): 13 s on 16 vCPUs (AMD EPYC).", "r²SCAN single point with band energies (18 atoms, 32 k-points, bands at 3 k-points): 13 s on 4 vCPUs (AMD EPYC).", "Together these used 9.5 vCPU-minutes."]}}